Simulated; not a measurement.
{"formula": "Li6Ce4F19", "space_group": "I23", "property": "a calculation that gave no result", "of": {"calculation": "a sum over the Fermi surface"}, "method": {"name": "a sum over the Fermi surface, for the crystal as relaxed in r²SCAN+U (U = 1 eV on Ce)", "program": "dft"}, "notes": ["The remaining notes are on the crystal's structure and ground state.", "r²SCAN+U can choose the wrong magnetic order, or give one to a crystal that really has none."], "caution": "The crystal's structure or ground state is in some doubt; see the notes after the results.", "structure": {"cell": {"a": 8.63}, "sites": [["Li", "12e", 0.1632, 0.5, 0], ["Ce", "8c", 0.1719, 0.1719, 0.1719], ["F", "2a", 0, 0, 0], ["F", "12d", 0.3145, 0, 0], ["F", "24f", 0.0563, 0.2895, 0.6879]], "relaxed_in": "r²SCAN+U (U = 1 eV on Ce)", "starting_structure": "a calculated one from the Alexandria database"}, "ground_state": {"method": "r²SCAN+U", "program": "dft", "energy_above_hull_meV_per_atom": 3, "magnetic_order": "ferromagnetic", "kind_of_order_is_decided_in_this_method": false}, "notes_on_the_results": {"notes": ["The script that sets up and analyses its runs stopped with an error, which tells nothing about the crystal or the program.", "The remaining notes are on the crystal's structure and ground state.", "The magnetic order is undecided, since the lowest states are too close to rank with confidence.", "An order of the f orbitals shifts atoms by up to 0.02 Å, which is averaged out in the structure that is given.", "The ground state's Fermi level lies less than 0.1 eV above a gap of about 3.1 eV, with 3 electrons between them for every 29 atoms, and less than 0.1 eV below a gap of about 1.5 eV, with 1 hole between them for every 29 atoms. A functional without exact exchange, or a high symmetry, can spread out a carrier that the real crystal traps.", "The crystal comes out as a metal with its U, which suits insulators: a U favours moments, and an order of charges or orbitals that would open a gap can be missed."]}, "run_times": {"this_calculation": ["r²SCAN+U single point with band energies (29 atoms, 384 k-points, bands at 148 k-points, spin-polarised): 30 min on 16 vCPUs (Intel Xeon).", "BoltzTraP2, band interpolation and Boltzmann transport, unfinished (29 atoms, 4 bands, 148 irreducible k-points): 3 s on 4 vCPUs (AMD EPYC).", "Together these used 8.1 vCPU-hours."]}}